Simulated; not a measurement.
{"formula": "LaCrAs2", "space_group": "R-3m", "property": "magnetic ground state among collinear orders", "method": {"name": "r²SCAN", "program": "dft", "known_error": "On metals of V to Ni other than oxides and halides in our tests, it told rightly whether a magnet has a net moment or is an antiferromagnet in 82 of 96, made strong magnets' net moments 14% too large on average, and gave moments to 13 of 22 that have no magnetic order. Its competing phases and elements may have used any of our builds. Put on one zero, their energies agreed within 0.13 meV per atom in nine of ten, but about one magnetic run in fifty ended in another state."}, "notes": ["The moments are spins alone, and a site's is that within a sphere whose radius is about 0.4 of its atom's shortest bond.", "r²SCAN puts the magnetic metals Cr, Fe and Co too low in energy beside many of their compounds, so one that has been made can seem unstable, most of all where that element is among its competing phases.", "Plain r²SCAN's moments in the antiferromagnetic metals that we tested were about right where the measured ones are large, but 1 to 2 μB too high where those are about 2 μB or less. Plain r²SCAN also gives moments, small or large, to many metals that have no magnetic order."], "caution": "Some of these results are doubtful; see the notes after them.", "structure": {"cell": {"a": 4.074, "c": 18.558}, "sites": [["La", "3a", 0, 0, 0], ["Cr", "3b", 0, 0, 0.5], ["As", "6c", 0, 0, 0.232]], "relaxed_in": "r²SCAN", "starting_structure": "a calculated one from the Alexandria database"}, "values": {"magnetic_order": "antiferromagnetic", "kind_of_order_is_decided_in_this_method": true, "net_moment_μB_per_formula_unit": 0.0, "site_moments_μB": {"Cr": [3.12, -3.12], "As": [0.15, -0.15]}, "list_of_orders": [{"order": "the ground state's order (spins opposed in none of the Cr–Cr pairs at 4.07 Å, all at 6.62 Å and none at 7.06 Å)", "energy_meV_per_magnetic_atom": -10.3}, {"order": "spins opposed in none of the Cr–Cr pairs at 4.07 Å, half at 6.62 Å and none at 7.06 Å", "energy_meV_per_magnetic_atom": -3.4}, {"order": "parallel spins", "energy_meV_per_magnetic_atom": 0}, {"order": "spins opposed in 2/3 of the Cr–Cr pairs at 4.07 Å, 1/3 at 6.62 Å and 2/3 at 7.06 Å", "energy_meV_per_magnetic_atom": 99}]}, "ground_state": {"method": "r²SCAN", "program": "dft", "energy_above_hull_meV_per_atom": 89}, "notes_on_the_results": {"notes": ["By their coarse meshes of k-points, the list's energies can be several meV off.", "Spins are parallel out to 4.07 Å, and opposed in all of the Cr–Cr pairs at 6.62 Å and in none at 7.06 Å. The spins form alternating (001) layers, 6.2 Å apart.", "This is the lowest state found from seven collinear starts. The list's distances and energies, per Cr, are from rougher runs with fewer k-points, on the structure relaxed from parallel spins. With the full k-points, and relaxed only where that promised a gain, this state lies 8.9 meV per Cr below parallel spins. Relaxing this order promised next to no gain, so its structure is the one to which the parallel start relaxed. The list leaves out further states, from +99 up."]}}